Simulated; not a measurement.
{"formula": "La5Ru3Zn2", "space_group": "I2_13", "property": "Mössbauer parameters", "of": {"nucleus": "99Ru"}, "method": {"name": "r²SCAN", "program": "dft", "known_error": "In our tests its isomer shifts missed 11 measured ones by 0.06 mm/s on average, of a range of 1.9."}, "notes": ["The parameters are for atoms at rest. Velocities are for the γ ray of 89.4 keV. The coupling is eQVzz, for the excited level's tabulated quadrupole moment Q of +231 mb (Stone, IAEA, INDC(NDS)-0833, 2021).", "The isomer shift is against Ru metal, from the density at the nucleus by a straight line that is fitted to the measured shifts of 11 sites. Four of those are complex ions, which we calculated in salts of our own choice. We haven't compared this nucleus's calculated couplings with measured ones."], "structure": {"cell": {"a": 9.857}, "sites": [["La", "8a", 0.1091, 0.1091, 0.1091], ["La", "12b", 0.4398, 0, 0.25], ["Ru", "12b", 0.8743, 0, 0.25], ["Zn", "8a", 0.2922, 0.2922, 0.2922]], "relaxed_in": "r²SCAN", "starting_structure": "a guess, made by putting other elements into another crystal's structure, and relaxing or resizing it with learned potentials"}, "values": {"sites": {"Ru": {"isomer_shift_mm_per_s": 0.04, "quadrupole_coupling_mm_per_s": -1.25, "Vzz_1e21_V_per_m2": -16.2, "asymmetry": 0.6, "Vzz_axis": "at 38° to its shortest bond (to Zn)"}}}, "ground_state": {"method": "r²SCAN", "program": "dft", "energy_above_hull_meV_per_atom": 0, "magnetic_order": "none"}, "notes_on_the_results": {"notes": ["By Löwdin's projections, Ru's d orbitals hold 7.62 electrons, and dxy + dx²−y² − (dxz + dyz)/2 − dz² is −0.01, with z along the axis of Vzz. These counts move charge from anions to cations, so they compare only between sites with like neighbours, and to about 0.03 electron. A positive imbalance makes Vzz more positive, but uneven p orbitals, which aren't counted, often outweigh it."]}, "run_times": {"this_property": ["r²SCAN single point with electric field gradients, 2 runs (20 atoms): 17 s (6×6×6 k-mesh) and 32 s (8×8×8 k-mesh) on 16 vCPUs (AMD EPYC).", "r²SCAN single point (20 atoms, 6×6×6 k-mesh): 24 s on 16 vCPUs (AMD EPYC).", "Together these used 19 vCPU-minutes."]}}